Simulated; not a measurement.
{"fragment": "SiH4", "formula": "SiH4", "covered_by": "iPr-dad*, 1 in the cell, or 0.7 a nm²", "abbreviations": {"iPr-dad": "1,4-diisopropyl-1,4-diazabutadiene, C8H16N2"}, "face": "CoSi₂(111)", "about": "Part of a network of reactions for the thermal atomic layer deposition of CoSi2 on itself. The slab was cut from the crystal at rev-vdW-DF2's lattice (a = 5.349 Å), and is 10.7 Å thick, with its lowest 50% of atoms held and Si outermost. In rev-vdW-DF2 it had the lowest surface energy of 18 endings of 9 low-index faces that aren't polar, each in its smallest cell, at chemical potentials midway between those of the film's equilibria with its two neighbouring solids. In rev-vdW-DF2's tests of this slab with Cl, CO and an adatom, a finer k-mesh than the energies' moved an energy of adsorption by up to 0.02 eV (1.6%), a wider cell (where the site was the same) by 0.01 eV (1.2%), and more held layers by 0.09 eV (7.5%), where the percentages are of those energies' mean size.", "method": "Plane-wave PAW DFT in our DFT code. rev-vdW-DF2 made the structures and vibrations, from starts that learned potentials proposed, and r²SCAN+rVV10, optB88-vdW and RPBE are single points on those structures. optB88-vdW is close kin to rev-vdW-DF2, so their agreement shows little. RPBE has no dispersion, so it binds large fragments too weakly, to the slab and to each other. A star marks what is adsorbed. Energies are electronic, with no zero-point energy unless they say so. PET-MAD ran with D3 dispersion. The slab is Co48Si96, with its lowest 72 atoms held, in a cell of 1.49 nm² by 30 Å, with a dipole correction. Its k-mesh is 2×2 shifted for structures and 3×3 shifted for energies, which are extrapolated from a Gaussian smearing of 0.2 eV. Each energy had a search for lower electronic states. rev-vdW-DF2's also tested for a magnet, and the other methods have spin only where it found one. In a bond or a structure the slab's atoms are marked (s) and the layer's (l), and z is from the slab's highest atom under the layer alone. Atoms count as bonded within 1.22 times the sum of their covalent radii plus 0.1 Å, and hollows of different stacking aren't told apart. Wavenumbers are with the slab held still, so by the reduced mass the stretch of a bond to one of its atoms is too low, by up to about half where that atom is much the lighter. The layer is held still too, so the stretch of a heavy atom's bond to one of its light atoms can be several times too low. The layer's copies are spectators, and whatever the equation names is added to them. Every structure has that same count, which stay whole on the slab but are arranged anew, and its energy is taken against the layer alone, as its own search arranged it, which needn't be the lowest way. What is added can squeeze the spectators into the rest of a small cell, which can cost more than on a wide face at this coverage. Only a metal atom that is added, bare or in a complex, may bond to spectators, and not if one of its ligands is their like. Any other bond to one counts as another species, and so as another step. Whether such a layer would form, or last at a process's temperature, isn't tested here.", "the_layer_alone_in_rev-vdW-DF2": {"copies_by_their_bonds": {"N to 1 Co and 1 Si (×2)": 1}}, "known_errors": ["Against 9 binding energies of H, O and small molecules on Ru, Rh and Ir, derived from measurements, the mean absolute error was 0.33 eV (29% of the mean size) in rev-vdW-DF2, 0.49 (43%) in r²SCAN+rVV10, 0.33 (29%) in optB88-vdW and 0.29 (25%) in RPBE. In rev-vdW-DF2, all of them were too strong. RPBE's error is mostly that of NH₃ and two alkanes, which it binds too weakly or not at all. In rev-vdW-DF2, 7 differences between them of over 0.2 eV (0.61 on average) were 25% off, and 100% had the right sign. So rev-vdW-DF2 missed our pass mark (0.2 eV and 25%, with differences under 50% off and 85% right in sign). Trends between faces are barely tested. No measured case had a halogen, a precursor or a large ligand, or was on Mo or a compound.", "That check is of clean faces. Among spectators only two values were checked, water's binding among O on Ru and CO's barrier to burning among O on Rh (with 0.44 of a layer, against the measured 0.5), and the mean absolute error was 0.18 eV (20% of the mean size) in rev-vdW-DF2, 0.33 (37%) in r²SCAN+rVV10, 0.18 (21%) in optB88-vdW and 0.27 (30%) in RPBE. These are too few for a pass.", "A lower arrangement may exist. A fragment that is no step's reactant has seldom had such a start.", "Of 161 random states and tops on covered faces, a search twice as long from another seed found one lower by over 0.1 eV for 29 (18%), by 1.12 eV at most, and only a higher one for 25. It found one for 1 of the 2 that had none.", "In 14 random cases with no spin in the narrower cells, VASP's r²SCAN+rVV10 gave the saddles' heights over their two ends within 0.008 eV of this program's on average (1.0% of their mean size), and 0.04 eV at worst."], "search": "The learned potential PET-MAD relaxed 56 starts, and then 32 changes to the lowest. The starts brought the free molecule down onto the layer or into a hole in it, or took its poses from the clean face, so a lower form may lie behind a barrier. Another learned potential relaxed the lowest again. DFT relaxed 4 of the proposed structures.", "reaction": "SiH4(g) → SiH4*", "its_energy_eV": {"covered": {"rev-vdW-DF2": -0.27, "r²SCAN+rVV10": -0.26, "optB88-vdW": -0.34, "RPBE": 0.1, "range": "0.44 eV, 181% of their mean size (0.08 eV without RPBE)", "signs": "differ, but only by RPBE's"}, "clean": {"rev-vdW-DF2": -0.21, "r²SCAN+rVV10": -0.21, "optB88-vdW": -0.26, "RPBE": 0.09}}, "rise_from_the_clean_face_eV": {"rev-vdW-DF2": -0.06, "r²SCAN+rVV10": -0.05, "optB88-vdW": -0.08, "RPBE": 0.01, "range": "0.09 eV, of values near zero (0.03 eV without RPBE)", "signs": "too near zero to tell"}, "in_rev-vdW-DF2": {"bonded": "it lies clear of the slab", "bonded_on_the_clean_face": "no bond to the slab", "bonds_to_the_slab_Å": "none, and the nearest contact is 3.33 Å", "own_bonds_Å": {"Si1–H2": 1.49, "Si1–H3": 1.5, "Si1–H4": 1.49, "Si1–H5": 1.49}, "bader_charge_e": -0.03, "bader_charges_e": {"Si1": 2.61, "H2": -0.66, "H3": -0.67, "H4": -0.66, "H5": -0.66}, "work_function_eV": {"the_layer_alone": 4.18, "with_it": 4.23}, "wavenumbers_cm-1": "33 40 62 85 155 173 861 875 881 935 939 2149 2161 2169 2171", "to_the_nearest_spectators_Å": ["H2–H(l) 2.61"], "structure_Å": "Si1 0.00 0.00 3.45; H2 -0.58 1.33 3.08; H3 0.03 -0.11 4.94; H4 1.39 -0.12 2.91; H5 -0.86 -1.09 2.90; H(l) -2.23 3.26 2.49"}, "notes": ["Some of the clean face's values are from a cell of another width."], "run_times": ["a search for a fragment's layers with the learned potential PET-MAD (274 atoms): 5,647 s on 16 vCPUs (AMD EPYC).", "anneals by molecular dynamics, and relaxations with a learned potential, and not DFT (170 atoms): 119 s on one shared H100.", "relaxations with a learned potential, and not DFT, 2 runs (170 to 175 atoms): 2 to 4 s each on one shared H100.", "rev-vdW-DF2 relaxation of a slab in our DFT code, 9 runs (170 to 175 atoms): 358 to 687 s each on 16 vCPUs (AMD EPYC, Intel Xeon).", "rev-vdW-DF2 single point on a slab in our DFT code, with a search for lower electronic states, 4 runs (170 to 175 atoms): 105 to 1,361 s each on 16 vCPUs (AMD EPYC, Intel Xeon).", "a search for a fragment's poses with the learned potential PET-MAD (149 atoms): 226 s on 16 vCPUs (AMD EPYC).", "a search for a fragment's poses among spectators with the learned potential PET-MAD (175 atoms): 563 s on 16 vCPUs (AMD EPYC).", "r²SCAN+rVV10 single point on a slab in our DFT code, with a search for lower electronic states, 2 runs (170 to 175 atoms): 313 to 623 s each on 16 vCPUs (AMD EPYC, Intel Xeon).", "optB88-vdW single point on a slab in our DFT code, with a search for lower electronic states, 2 runs (170 to 175 atoms): 142 to 367 s each on 16 vCPUs (AMD EPYC, Intel Xeon).", "RPBE single point on a slab in our DFT code, with a search for lower electronic states, 2 runs (170 to 175 atoms): 94 to 130 s each on 16 vCPUs (AMD EPYC, Intel Xeon).", "rev-vdW-DF2 force constants of an adsorbate by finite differences in our DFT code (175 atoms): 2,157 s on 16 vCPUs (Intel Xeon)."]}